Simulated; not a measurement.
{"material": "amorphous SiO₂/largely crystalline HfO₂ with an oxide layer of 75% Ba and 25% Cs", "family": "dipole layers between amorphous silica and largely crystalline hafnia", "design": {"dopant": "Ba", "codopant": "Cs", "share": 25}, "added_cations_1e14_per_cm2": {"Ba": 5.44, "Cs": 1.81}, "method": "Learned potentials made this structure. NEP89 quenched the two films, and PET-MAD relaxed them, and then, with every mass set to 25 u, melted the middle of the stack at 5000 K, held it at 3200 K for 4.5 ps, cooled it to 1400 K in 9 ps and then to 100 K, and relaxed it. r²SCAN at 500 eV (PAW, Γ point, dipole correction) then relaxed it for up to 12 steps, towards 0.12 eV/Å. Atoms tagged 0 stayed where the potentials put them, and those tagged 2 moved as one body. The undoped stacks' and crystalline oxides' values were calculated beforehand in the DFT code, with the same PAW files. A threshold shift is the vacuum step of a blank, which is the same stack with a layer of HfO₂, less this stack's.", "check_against_measurements": "This method missed its check: for six elements, differences between mean shifts were 0.32 V off, where 0.25 was allowed and predicting no change gives 0.44. That supports a large change's direction, and not its size. The other quantities are unchecked. No measured shift was compared for Ba. No measured shift was compared for Cs.", "limits": "There is no silicon channel, gate metal or fixed charge, and the layer was put at the interface by hand. The potentials have no explicit long-range electrostatics. PET-MAD's energies favour large dipoles more than r²SCAN's do, so it probably exaggerates differences between layers. The slab's free faces can set its gap. The melt's height is fixed by an assumed volume for each oxide, which the added thickness mostly repeats.", "note": "This is one small glass. Its step scatters from glass to glass by 0.6 to 1.2 V, depending on the layer, so only the mean of many is a prediction. A state's shares are as the DFT code divides it among the atoms, and another division would give other shares.", "zero_of_the_shifts": "The blank only adds HfO₂ to HfO₂, which should shift nothing, yet its vacuum step lies 0.26 ± 0.05 V from that of the stack with no layer, for an unknown cause. So the zero of these shifts is unsure by about that much, and those from the blank were mostly more negative than the measured ones.", "threshold_shift_of_all_cells_V": {"mean": -1.542, "standard_error": 0.089, "cells": 127, "mean_from_the_stack_with_no_layer": -1.273}, "r2SCAN": {"vacuum_step_hafnia_less_silica_eV": -1.09, "slab_gap_eV": 3.398, "highest_filled_state_shares": {"O": 0.94, "Si": 0.05, "Hf": 0.0, "Ba": 0.0, "Cs": 0.01}, "lowest_empty_state_shares": {"O": 0.5, "Si": 0.03, "Hf": 0.06, "Ba": 0.27, "Cs": 0.14}, "threshold_shift_V": 0.343, "largest_force_left_eV_per_angstrom": 0.087, "dopants": {"Ba": {"effective_coordination_number": 5.25, "oxygen_bond_angstrom": 2.684, "share_of_its_oxygens_on_Si": 0.41, "share_of_its_oxygens_on_Hf": 0.59}, "Cs": {"effective_coordination_number": 5.32, "oxygen_bond_angstrom": 3.138, "share_of_its_oxygens_on_Si": 0.8, "share_of_its_oxygens_on_Hf": 0.2}}, "Si_O_Si_bridges": 46, "oxygens_on_one_Si": 5, "O_O_bonds": 0}, "structure_from_the_learned_potentials": {"cell_angstrom": [10.5, 10.5, 30.0], "elements": "O Si Si O Si Si O O O O O O O O Si Si O Si O O Si O Si O O O O O O O O O Si Si Si Si O Si O O O O O O O O O Si Si Si O O Si O Si Si Si O O Si O Si O O O O O O O O Si O O O O Hf O Hf Hf O O Hf O O Hf O O O O O O O O O Hf O O O O Hf Hf O Hf Hf Hf O O Hf O Hf O O Hf Hf Hf O Hf O Hf Hf O Hf O O O O O O O O O O O O Hf O O Hf O O Hf Hf O O Ba O Ba O Cs O Cs Ba O Ba O Ba O Ba O", "tags": "001111010100100111101010100001111000001110011111100001000101111000001001212112212111211222221112121212211222212222211212111111122121111222211212111111111111111", "positions_angstrom": [[3.792, 8.636, 7.766], [7.759, 6.128, 6.032], [8.783, 0.939, 9.09], [3.045, 8.552, 11.724], [10.446, 8.775, 8.94], [2.025, 9.685, 11.105], [2.529, 9.743, 5.836], [6.693, 5.218, 11.464], [0.84, 8.974, 7.64], [9.66, 7.351, 9.162], [9.82, 1.981, 8.168], [0.315, 0.647, 6.148], [0.837, 8.949, 10.275], [5.934, 2.507, 5.742], [5.158, 8.145, 8.507], [5.816, 0.658, 12.411], [8.291, 3.212, 11.891], [3.152, 1.344, 9.178], [5.335, 1.181, 13.829], [5.305, 6.587, 8.124], [0.109, 10.404, 13.35], [7.894, 6.068, 7.644], [5.422, 5.28, 12.531], [7.062, 10.428, 5.696], [6.712, 3.066, 9.759], [6.581, 5.103, 5.584], [7.075, 1.338, 7.894], [5.059, 8.904, 5.459], [7.426, 7.683, 5.624], [5.21, 8.335, 10.106], [3.951, 5.178, 9.916], [5.314, 1.289, 11.0], [7.553, 4.087, 10.683], [0.003, 4.905, 6.171], [1.467, 10.311, 6.921], [2.9, 5.617, 5.966], [6.392, 8.9, 7.764], [5.436, 4.038, 6.05], [4.363, 4.122, 12.098], [4.936, 6.877, 12.352], [7.333, 0.494, 9.898], [0.161, 3.307, 6.018], [8.515, 2.015, 5.845], [5.897, 5.072, 14.044], [1.392, 0.021, 12.311], [9.511, 1.291, 10.562], [2.962, 2.747, 9.971], [8.789, 1.647, 11.952], [6.065, 1.522, 9.44], [7.073, 1.446, 6.276], [10.377, 5.223, 7.77], [4.625, 1.343, 8.474], [3.629, 8.592, 6.13], [8.668, 4.963, 9.868], [6.535, 8.962, 6.125], [9.963, 1.967, 6.548], [4.356, 5.309, 8.389], [1.829, 4.517, 11.661], [9.2, 5.596, 5.45], [3.131, 4.131, 10.915], [2.967, 0.116, 10.229], [4.636, 8.294, 11.64], [9.267, 9.88, 8.826], [1.372, 5.433, 5.498], [4.016, 4.548, 5.378], [2.956, 5.472, 7.591], [5.168, 4.098, 7.665], [2.117, 0.875, 7.995], [9.842, 1.431, 13.182], [3.246, 7.139, 5.558], [9.157, 5.873, 8.623], [7.495, 0.772, 12.475], [4.264, 7.438, 24.622], [2.212, 3.957, 18.936], [0.766, 10.253, 24.577], [5.711, 0.034, 20.527], [4.202, 9.05, 20.914], [0.766, 3.633, 23.087], [4.266, 8.884, 23.1], [2.056, 1.191, 18.681], [6.018, 5.048, 22.605], [2.433, 5.13, 20.488], [9.485, 3.994, 18.973], [5.346, 9.898, 18.661], [4.265, 3.632, 23.089], [0.362, 3.048, 17.139], [6.594, 1.646, 19.838], [6.018, 10.298, 22.615], [0.765, 4.998, 24.562], [7.763, 10.252, 24.576], [7.768, 4.999, 24.562], [2.516, 5.046, 22.606], [7.774, 3.935, 20.936], [7.542, 8.356, 17.264], [0.935, 7.617, 18.985], [7.763, 2.194, 24.618], [5.925, 6.985, 19.233], [7.763, 7.439, 24.62], [9.805, 9.058, 18.92], [6.014, 6.294, 24.192], [7.95, 7.94, 19.124], [4.263, 2.192, 24.62], [0.766, 8.886, 23.102], [0.731, 2.582, 19.254], [7.78, 2.702, 18.748], [2.516, 2.518, 22.804], [9.516, 7.772, 22.81], [7.765, 8.885, 23.101], [9.514, 10.298, 22.62], [6.214, 5.258, 20.421], [6.014, 7.771, 22.809], [2.515, 10.299, 22.617], [9.514, 6.293, 24.192], [9.514, 1.051, 24.201], [2.515, 6.294, 24.192], [0.807, 9.085, 20.969], [9.442, 5.298, 20.547], [0.765, 2.194, 24.616], [9.724, 10.359, 20.531], [6.015, 1.047, 24.199], [9.342, 6.48, 18.729], [10.177, 4.956, 17.268], [0.961, 6.547, 17.283], [9.373, 1.378, 19.2], [0.694, 3.858, 20.983], [6.43, 4.294, 18.632], [2.349, 9.093, 18.771], [9.514, 2.519, 22.806], [4.269, 10.25, 24.574], [7.849, 6.532, 20.782], [4.266, 4.998, 24.562], [2.95, 6.68, 19.375], [0.705, 6.368, 20.55], [0.79, 1.143, 20.837], [4.245, 8.147, 18.722], [9.516, 5.046, 22.604], [6.013, 2.519, 22.806], [7.764, 3.634, 23.087], [2.516, 7.772, 22.81], [4.35, 4.376, 20.806], [2.438, 10.472, 20.38], [2.515, 1.049, 24.2], [7.75, 9.424, 20.692], [0.765, 7.439, 24.621], [6.384, 6.145, 16.502], [9.617, 9.242, 12.913], [4.264, 2.558, 18.545], [4.489, 7.953, 16.804], [2.432, 2.582, 13.922], [4.055, 1.161, 20.627], [2.094, 7.49, 14.638], [7.52, 3.119, 14.652], [0.732, 10.339, 14.806], [8.031, 8.655, 11.221], [5.548, 9.461, 12.364], [5.978, 10.039, 16.195], [8.734, 4.967, 16.028], [10.103, 0.364, 16.865], [7.432, 1.898, 16.978]]}, "structure_after_r2SCAN": {"cell_angstrom": [10.5, 10.5, 30.0], "elements": "O Si Si O Si Si O O O O O O O O Si Si O Si O O Si O Si O O O O O O O O O Si Si Si Si O Si O O O O O O O O O Si Si Si O O Si O Si Si Si O O Si O Si O O O O O O O O Si O O O O Hf O Hf Hf O O Hf O O Hf O O O O O O O O O Hf O O O O Hf Hf O Hf Hf Hf O O Hf O Hf O O Hf Hf Hf O Hf O Hf Hf O Hf O O O O O O O O O O O O Hf O O Hf O O Hf Hf O O Ba O Ba O Cs O Cs Ba O Ba O Ba O Ba O", "tags": "001111010100100111101010100001111000001110011111100001000101111000001001212112212111211222221112121212211222212222211212111111122121111222211212111111111111111", "positions_angstrom": [[3.792, 8.636, 7.766], [7.759, 6.128, 6.032], [8.855, 0.943, 9.141], [3.021, 8.59, 11.744], [10.463, 8.766, 8.952], [2.014, 9.721, 11.116], [2.529, 9.743, 5.836], [6.628, 5.182, 11.49], [0.84, 8.974, 7.64], [9.664, 7.351, 9.157], [9.82, 1.981, 8.168], [0.315, 0.647, 6.148], [0.837, 8.95, 10.296], [5.934, 2.507, 5.742], [5.158, 8.145, 8.507], [5.79, 0.654, 12.355], [8.256, 3.207, 11.87], [3.156, 1.348, 9.164], [5.21, 1.233, 13.706], [5.305, 6.587, 8.124], [0.133, 10.479, 13.385], [7.894, 6.068, 7.644], [5.289, 5.255, 12.467], [7.062, 10.428, 5.696], [6.69, 3.096, 9.727], [6.581, 5.103, 5.584], [7.075, 1.338, 7.894], [5.059, 8.904, 5.459], [7.426, 7.683, 5.624], [5.189, 8.361, 10.097], [3.908, 5.219, 9.9], [5.331, 1.26, 10.931], [7.518, 4.094, 10.68], [0.003, 4.905, 6.171], [1.467, 10.311, 6.921], [2.9, 5.617, 5.966], [6.392, 8.9, 7.764], [5.436, 4.038, 6.05], [4.262, 4.081, 11.998], [4.87, 6.865, 12.287], [7.392, 0.55, 9.907], [0.161, 3.307, 6.018], [8.515, 2.015, 5.845], [5.583, 5.019, 14.009], [1.375, 0.086, 12.298], [9.564, 1.293, 10.612], [2.923, 2.769, 9.896], [8.766, 1.656, 11.971], [6.092, 1.534, 9.397], [7.073, 1.446, 6.276], [10.377, 5.223, 7.77], [4.625, 1.343, 8.474], [3.629, 8.592, 6.13], [8.635, 4.99, 9.878], [6.535, 8.962, 6.125], [9.963, 1.967, 6.548], [4.356, 5.309, 8.389], [1.731, 4.527, 11.548], [9.2, 5.596, 5.45], [3.053, 4.143, 10.832], [2.958, 0.138, 10.23], [4.604, 8.305, 11.626], [9.298, 9.882, 8.857], [1.372, 5.433, 5.498], [4.016, 4.548, 5.378], [2.956, 5.472, 7.591], [5.168, 4.098, 7.665], [2.117, 0.875, 7.995], [9.807, 1.456, 13.21], [3.246, 7.139, 5.558], [9.157, 5.873, 8.623], [7.47, 0.759, 12.474], [3.17, 7.674, 24.421], [1.053, 4.258, 18.686], [-0.328, 10.488, 24.376], [4.635, 0.244, 20.323], [3.093, 9.304, 20.718], [-0.328, 3.868, 22.886], [3.172, 9.12, 22.899], [1.022, 1.457, 18.496], [4.924, 5.283, 22.404], [1.347, 5.367, 20.29], [8.436, 4.203, 18.772], [4.25, 10.12, 18.453], [3.171, 3.868, 22.888], [-0.709, 3.217, 16.897], [5.535, 1.855, 19.664], [4.924, 10.533, 22.414], [-0.329, 5.234, 24.361], [6.669, 10.488, 24.375], [6.674, 5.235, 24.361], [1.422, 5.282, 22.405], [6.702, 4.161, 20.741], [6.495, 8.492, 17.092], [-0.122, 7.85, 18.853], [6.669, 2.43, 24.417], [4.836, 7.236, 19.094], [6.669, 7.675, 24.42], [8.744, 9.278, 18.733], [4.921, 6.53, 23.991], [6.911, 8.149, 18.942], [3.17, 2.428, 24.419], [-0.328, 9.122, 22.901], [-0.37, 2.809, 19.087], [6.724, 2.914, 18.583], [1.422, 2.753, 22.604], [8.422, 8.007, 22.609], [6.671, 9.121, 22.9], [8.42, 10.534, 22.419], [5.13, 5.506, 20.235], [4.921, 8.007, 22.608], [1.421, 10.534, 22.417], [8.421, 6.529, 23.991], [8.42, 1.286, 24.0], [1.421, 6.53, 23.991], [-0.267, 9.318, 20.764], [8.368, 5.511, 20.354], [-0.329, 2.43, 24.416], [8.636, 10.589, 20.313], [4.921, 1.283, 23.998], [8.333, 6.696, 18.553], [9.276, 5.196, 17.135], [-0.004, 6.824, 17.125], [8.328, 1.575, 18.937], [-0.384, 4.071, 20.788], [5.39, 4.551, 18.475], [1.259, 9.356, 18.532], [8.42, 2.755, 22.605], [3.175, 10.486, 24.373], [6.789, 6.755, 20.58], [3.172, 5.234, 24.361], [1.871, 6.957, 19.251], [-0.373, 6.586, 20.407], [-0.288, 1.368, 20.63], [3.186, 8.357, 18.479], [8.422, 5.282, 22.404], [4.92, 2.754, 22.605], [6.67, 3.869, 22.886], [1.422, 8.008, 22.609], [3.258, 4.601, 20.582], [1.388, 10.701, 20.199], [1.421, 1.285, 23.999], [6.667, 9.653, 20.485], [-0.329, 7.674, 24.42], [5.484, 6.255, 16.326], [9.672, 9.265, 13.008], [3.231, 2.841, 18.377], [3.48, 8.056, 16.602], [2.284, 2.732, 13.781], [2.994, 1.4, 20.429], [1.421, 7.394, 14.515], [7.219, 3.142, 14.663], [0.798, 10.478, 14.826], [8.072, 8.695, 11.292], [5.538, 9.457, 12.349], [5.065, 10.255, 16.031], [7.916, 5.291, 15.849], [9.879, 0.427, 16.754], [6.189, 2.248, 16.836]]}, "run_times": ["melt and quench of 2 cells with the learned potential PET-MAD, 64 runs (159 atoms): 1,975 to 6,452 s each on 4 vCPUs (AMD EPYC, Intel Xeon).", "r²SCAN relaxation, 127 runs (159 atoms): 155 to 1,009 s each on 16 vCPUs (AMD EPYC, Intel Xeon).", "HSE06 single point, 4 runs (159 atoms): 439 to 896 s each on 16 vCPUs (AMD EPYC, Intel Xeon).", "r²SCAN relaxation (159 atoms): 468 s on 16 vCPUs (AMD EPYC)."]}